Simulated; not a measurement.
{"formula": "Y3C", "space_group": "Immm", "property": "phonon spectrum", "method": {"name": "harmonic phonons by finite displacements in r²SCAN+rVV10", "program": "The DFT code for the forces and phonopy 4.13 for the interpolation, with our own scripts for the force constants and sums", "known_error": "In our tests on crystals that r²SCAN makes magnetic metals, the highest optical frequency at Γ, without any longitudinal shift, was typically 4% from the measured one and at worst 19% (12 crystals), but it gave a stable ferromagnet (hcp Co) a large imaginary mode in two programs."}, "notes": ["The force constants are from frozen waves at 11 distinct wavevectors, on a superlattice that is at least 12 Å across.", "The electrons are smeared by 0.15 eV, which weakens any anomaly that comes from the Fermi surface.", "The sums over the modes are given whether or not the crystal survives to each temperature, and leave out anharmonicity, thermal expansion, the electrons' part and the spins' part.", "The k-points can move a metal's low modes far: in our tests a denser mesh raised one by half in one metal, and made a large imaginary one real in another.", "The spectrum is that of this magnetic state, and weak moments that the real metal lacks could hide an instability.", "An instability that the Fermi surface causes between the calculated wavevectors could be missed, as could a weak one to a uniform strain.", "The Debye temperature is that of a Debye spectrum with the same mean frequency, and can lie far from the usual one, which rests on the sound waves.", "The dispersion's lines are in the reciprocal axes of the conventional cell, and run from Γ up to the wave that doubles the primitive cell. A point with * is interpolated, which is least sure for the lowest branches, and can make a real mode imaginary.", "Wavevectors q are in the reciprocal axes of the conventional cell.", "The remaining notes are on the crystal's structure and ground state.", "r²SCAN+rVV10 can give a metal moments that are too large, or that the real one lacks, and can choose the wrong order."], "caution": "Some of these results are doubtful; see the notes after them.", "values": {"has_imaginary_modes": false, "highest_frequency_cm-1": 440, "optical_frequencies_at_gamma_cm-1": [119, 121, 130, 132, 154, 198, 284, 327, 380], "frequencies_at_zone_boundary_cm-1": {"q = (0, 0, 1)": [34, 76, 88, 102, 114, 130, 132, 161, 184, 293, 320, 381], "q = (0, 1/2, 1/2)": [42, 86, 89, 105, 123, 125, 138, 155, 202, 339, 360, 376], "q = (1/2, 0, 1/2)": [88, 116, 127, 138, 141, 143, 148, 169, 181, 319, 347, 440], "q = (1/2, 1/2, 0)": [93, 104, 110, 141, 142, 142, 165, 172, 200, 342, 401, 428]}, "dispersion_cm-1": {"(ζ, 0, 0)": {"ζ = 0": [0, 0, 0, 119, 121, 130, 132, 154, 198, 284, 327, 380], "ζ = 1/4*": [48, 69, 110, 125, 137, 141, 142, 151, 189, 305, 373, 379], "ζ = 1/2": [88, 117, 127, 138, 141, 144, 147, 169, 181, 319, 347, 440], "ζ = 3/4*": [86, 102, 110, 110, 131, 140, 144, 156, 182, 305, 376, 382], "ζ = 1": [34, 76, 88, 102, 114, 130, 132, 161, 184, 293, 320, 381]}, "(0, ζ, 0)": {"ζ = 0": [0, 0, 0, 119, 121, 130, 132, 154, 198, 284, 327, 380], "ζ = 1/4*": [48, 53, 78, 89, 117, 129, 143, 155, 200, 329, 334, 372], "ζ = 1/2": [41, 86, 99, 105, 110, 125, 143, 153, 202, 339, 363, 372], "ζ = 3/4*": [53, 58, 99, 118, 119, 123, 131, 161, 191, 329, 335, 372], "ζ = 1": [34, 76, 88, 102, 114, 130, 132, 161, 184, 293, 320, 381]}, "(0, 0, ζ)": {"ζ = 0": [0, 0, 0, 119, 121, 130, 132, 154, 198, 284, 327, 380], "ζ = 1/4*": [14, 24, 34, 119, 122, 128, 130, 155, 196, 285, 326, 382], "ζ = 1/2": [25, 46, 62, 117, 120, 127, 131, 158, 192, 289, 324, 384], "ζ = 3/4*": [32, 66, 81, 109, 114, 130, 131, 160, 187, 292, 322, 382], "ζ = 1": [34, 76, 88, 102, 114, 130, 132, 161, 184, 293, 320, 381]}}, "density_of_states": {"bin_width_cm-1": 25, "percent_of_modes": [0, 2, 5, 11, 13, 26, 9, 8, 1, 0, 0, 1, 2, 5, 8, 5, 2, 1]}, "mean_frequency_cm-1": 187, "mean_frequency_by_element_cm-1": {"Y": 130, "C": 357}, "debye_temperature_of_the_mean_frequency_K": 359, "widest_gap_cm-1": 81, "branch_groups": [{"branches": 9, "range_cm-1": [0, 203], "kinetic_energy_percent": {"Y": 99}}, {"branches": 3, "range_cm-1": [284, 440], "kinetic_energy_percent": {"C": 97}}], "zero_point_energy_meV_per_atom": 34.8, "vibrational_free_energy_meV_per_atom": {"50 K": 34, "100 K": 31, "200 K": 12, "298 K": -17, "600 K": -147, "1000 K": -379}, "vibrational_entropy_J_per_K_mol_atoms": {"50 K": 3.3, "100 K": 11.1, "200 K": 23.7, "298 K": 32.5, "600 K": 49.2, "1000 K": 61.7}, "isochoric_heat_capacity_J_per_K_mol_atoms": {"50 K": 7.3, "100 K": 15.0, "200 K": 21.0, "298 K": 22.9, "600 K": 24.4, "1000 K": 24.7}, "isochoric_specific_heat_at_298_K_J_per_g_K": 0.329, "mean_on_site_force_constant_N_per_m": {"Y": 99, "C": 92}, "rms_displacement_along_one_axis_at_298_K_Å": {"Y": 0.088, "C": 0.092}, "rms_displacement_along_one_axis_at_0_K_Å": {"Y": 0.041, "C": 0.065}, "rms_displacement_by_axis_at_298_K_Å": {"Y": {"a": 0.086, "b": 0.087, "c": 0.09}, "C": {"a": 0.091, "b": 0.088, "c": 0.095}}}, "structure": {"cell": {"a": 3.63, "b": 5.02, "c": 11.316}, "sites": [["Y", "2a", 0, 0, 0], ["Y", "4i", 0, 0, 0.3515], ["C", "2d", 0.5, 0, 0.5]], "relaxed_in": "r²SCAN+rVV10", "starting_structure": "a calculated one from the Alexandria database"}, "ground_state": {"method": "r²SCAN+rVV10", "program": "dft", "energy_above_hull_meV_per_atom": 51, "magnetic_order": "antiferromagnetic"}, "notes_on_the_results": {"notes": ["The zone's boundary is listed only where a wave doubles the cell. The softest mode there has 95% of its kinetic energy on Y, and moves the atoms mostly along a.", "The displacements are rough, since they rest on long waves that slide layers, chains or molecules past one another.", "The forces are those of its calculated antiferromagnetic order at 0 K."]}, "run_times": {"this_property": ["r²SCAN+rVV10 single point, 45 runs (spin-polarised): from 31 s (8 atoms, 768 k-points) to 27 min (32 atoms, 192 k-points) on 16 vCPUs, summing to 6.2 h.", "phonopy, phonon spectrum and thermal properties from given force constants (4 atoms): 2 s on 4 vCPUs (Intel Xeon).", "phonopy, phonon density of states from given force constants (4 atoms): 2 s on 4 vCPUs (Intel Xeon).", "phonopy, phonon dispersion from given force constants (4 atoms): 2 s on 4 vCPUs (Intel Xeon).", "Together these used 100 vCPU-hours."]}}